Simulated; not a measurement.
{"formula": "MgSnAsP", "space_group": "I2_12_12_1", "property": "point defect", "of": {"defect": "Sn vacancy"}, "method": {"name": "HSE06 supercell at one k-point, with the atoms held where r²SCAN+rVV10 left them after a search in PBEsol, and corrected for its size", "program": "VASP 6.6.1, with our DFT code for the band gap and the permittivities, and pydefect 0.10.1 for the correction", "known_error": "This sort of defect wasn't checked systematically, but donors' levels deeper than 0.1 eV were 0.3 eV from measured ones on average, and anion vacancies' 0.5 eV."}, "notes": ["Charges from +2 to −4 were calculated, in a supercell of 48 atoms whose images lie 11.1 Å apart. There, at one mean-value k-point, away from Γ, VASP relaxed 50 defect structures with PBEsol, and then, with r²SCAN+rVV10, the best at each charge that the defect held. A relaxation stops, often at its first step in the second functional, once it is predicted to gain under 4 meV more in the first or 8 meV in the second, and that gain is counted. One that runs out of steps may have up to 50 meV left. The size correction (after Kumagai and Oba) uses a static permittivity of 10.9 to 11.8 by axis.", "The remaining notes are on the crystal's structure and ground state.", "The gap in r²SCAN+rVV10 is typically 20 to 30% too narrow, by our tests."], "caution": "Some of these results are doubtful; see the notes after them.", "values": {"host_band_gap_eV": 1.71, "stable_charges": [2, 1, 0], "further_charges_may_be_stable": true, "transition_levels": [{"charges": "+2/+1", "above_valence_band_eV": 0.34, "below_conduction_band_eV": 1.38}, {"charges": "+1/0", "above_valence_band_eV": 0.39, "below_conduction_band_eV": 1.33}]}, "structure": {"cell": {"a": 5.934, "b": 6.011, "c": 11.674}, "sites": [["Mg", "4c", 0, 0.25, 0.1169], ["Sn", "4c", 0, 0.25, 0.6235], ["As", "4a", 0.7562, 0, 0.25], ["P", "4b", 0.25, 0.9916, 0]], "relaxed_in": "r²SCAN+rVV10", "starting_structure": "a calculated one from the Open Quantum Materials Database"}, "ground_state": {"method": "r²SCAN+rVV10", "program": "our DFT code", "energy_above_hull_meV_per_atom": 3, "magnetic_order": "none"}, "notes_on_the_results": {"notes": ["VASP then ran HSE06 on five of the defect's structures and on the perfect cell, with the atoms held. Those are the states that were stable in r²SCAN or might become so, and the hybrid hasn't tested any other charge. The valence-band top is the perfect cell's highest level, moved by r²SCAN's step from its k-point to the true top, and the gap of 1.7 eV is HSE06's by our DFT code. These values leave out spin–orbit coupling, which narrows the ground state's gap by 0.04 eV.", "As the Fermi level rises through the gap, the defect's charge goes from +2 to +1, then 0. (+2/+1) lies 0.34 eV above the valence-band top and 1.38 eV below the conduction-band bottom. (+1/0) lies 0.39 eV above the valence-band top and 1.33 eV below the conduction-band bottom. No negative state was found to be stable in the gap (though the crossing (0/−1) lies only 0.30 eV inside the conduction band).", "Counting from the valence-band top, the study from r²SCAN+rVV10's energies, in the same gap, has (+2/+1) at 0.22 eV; (+1/0) at 0.34 eV.", "At a charge of 0, one As atom nearby moves 2.5 Å, into the empty site, and then has 2 P at 2.37 Å and 1 As at 2.50 Å. At a charge of +1, with one unpaired electron and 42% of the atoms' spin on one Sn, one As atom nearby moves 2.5 Å, into the empty site, and then has 2 P at 2.37 Å and 1 As at 2.49 Å. At a charge of +2, one As atom nearby moves 2.4 Å, into the empty site, and then has 2 P at 2.36 Å and 1 As at 2.48 Å.", "At a charge of −2 or above, the vacancy's holes can bond the anions around it in many ways. So further starting structures brought those anions together, or moved one towards the empty site. The most promising new structures, if any, were also relaxed in r²SCAN+rVV10, and count where it finds them clearly lower. A still lower one isn't ruled out. Not every starting structure settled in the search for a distortion that traps a hole at a charge of −2, so a lower state at a charge of −1 may have been missed.", "At a charge of 0, +1 and +2 it has in effect become As on Sn's site beside a vacancy of As. No barrier to that change was calculated, so a plain vacancy may persist, with other levels. Only the nearest neighbours are listed, so longer bonds may be left out.", "The study in r²SCAN has these doubts, which the hybrid hasn't tested. With the Fermi level at the conduction-band bottom, Mg on Sn's site and a distant vacancy of Mg together cost 1.5 eV less, so there this vacancy may turn into such a pair.", "The charge +1 is stable by only 0.02 eV, which is within this method's error, so it may not be stable at all."]}, "run_times": {"this_property": ["Our DFT code, r²SCAN single point, 2 runs (8 atoms): 4 s (48 k-points) and 14 s (200 k-points) on 4 vCPUs.", "Our DFT code, r²SCAN single point with band energies, 3 runs (8 atoms): from 5 s (5×5×5 k-mesh, bands at 4 k-points) to 22 s (48 k-points, bands at 76 k-points) on 4 vCPUs, summing to 41 s.", "Our DFT code, HSE06 single point with band energies (8 atoms, 75 k-points, bands at 3 k-points): 69 s on 16 vCPUs (AMD EPYC).", "Our DFT code, r²SCAN DFPT Γ-point phonons, permittivity and Born charges with their ground state (8 atoms, 135 k-points, 540-point k-mesh for the density and further k-points of its own for the field's response): 82 s on 16 vCPUs (AMD EPYC).", "pydefect, finite-size charge corrections, 49 runs: 1 to 4 s each on 4 vCPUs, summing to 1.9 min.", "Its runs, timed or not, include those on the perfect crystal, and the semilocal search for the defect's structures."]}}